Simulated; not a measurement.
{"material": "amorphous Ta₅₅Hf₄₅ oxide", "family": "amorphous high-κ oxides", "design": {"base": "Hf", "second": "Ta", "second_percent": 55, "third": null, "third_percent": 0, "fourth": null, "fourth_percent": 0, "nitrogen": 0}, "nominal_atomic_percent": {"Hf": 13.74, "O": 69.47, "Ta": 16.79}, "method": "One cell of this glass, which learned potentials quenched from the melt and DFT then relaxed. One cell's values scatter about the glass's. Springs kept the hot anions from pairing. So fast a quench leaves more disorder than a real glass has, and the composition may really crystallise or unmix. VASP then calculated the cells in r²SCAN+rVV10 at one k-point, without spin. A cell counts as relaxed if no force is over 0.15 eV/Å. A learned potential proposes how the ions follow a strain or a field, and directions in which it slides are pinned. That can leave one cell's modulus a fifth too high. The moduli are Voigt's averages, an upper bound. Neighbours are counted within 1.32 times the cation's usual distance to its three nearest anions, and their means are over the cations. The mean bond length averages each kind of bond's median. The formation energy is from the elements' crystals and molecules, whose runs had their own cutoff and k-meshes, with no correction. The electrons' responses are plain r²SCAN's. The spectrum is of independent electrons on a finer mesh, with the empty bands raised by HSE06's shift. Tauc's line is fitted where α is 30,000 to 200,000 per cm, and no gap is given where it ends well below the cells' lowest transitions. The index is at 633 nm, from ε∞ in a finite field, with that spectrum's dispersion.", "check_against_measurements": {"summary": "Against measurements on dense films and bulk glasses of oxides and oxynitrides, this method's mean error, and its root-mean-square error in a change, were: density 1% low and 5% (45 cases); Young's modulus 18% low and 21% (29 cases); index 1% high and 3% (34 cases); dielectric constant κ 3% low and 37% (76 cases); Tauc gap 13% low and 23% (31 cases, and 1 with no value). Over amorphous materials of all sorts, they were 1% high and 2% for 50 bond lengths, and 1% high and 13% for 53 coordination numbers. No formation energy or thermal conductivity was compared.", "properties": {"density": {"bar": "met", "least_change_taken_as_resolved": "12%"}, "Young's modulus": {"bar": "missed, with an error in a change of 21% (23% among films), against a bar of 11% and 64% for predicting no change", "least_change_taken_as_resolved": "26%"}, "refractive index": {"bar": "missed, with an error in a change of 4.1% among films, against a bar of 3.5% and 19% for predicting no change", "least_change_taken_as_resolved": "7%"}, "dielectric constant κ": {"bar": "missed, with an error in a change of 37% (45% among films), against a bar of 15% and 90% for predicting no change", "least_change_taken_as_resolved": "57%"}, "Tauc gap": {"bar": "missed, with an error in a change of 23%, against a bar of 9% and 39% for predicting no change", "least_change_taken_as_resolved": "26%"}, "mean bond length": {"bar": "missed, with an error in a change of 2.7% among films, against a bar of 2% and 22% for predicting no change", "least_change_taken_as_resolved": "4%"}, "mean coordination number": {"bar": "missed, with an error in a change of 13% (15% among films), against a bar of 10% and 69% for predicting no change", "least_change_taken_as_resolved": "17%"}}}, "atoms_in_the_cell": {"Hf": 14, "O": 68, "Ta": 16}, "density_g_per_cm3": 8.205, "youngs_modulus_gpa": 120.117, "mean_coordination": 5.867, "mean_bond_length_angstrom": 2.027, "formation_energy_ev_per_atom": -3.327, "static_dielectric_constant": 16.586, "refractive_index": 2.067, "tauc_gap_ev": 4.906, "bulk_modulus_gpa": 92.856, "shear_modulus_gpa": 46.76, "electronic_dielectric_constant": 4.123, "hse06_gap_between_levels_at_gamma_ev": 4.809, "failures": [], "structure_from_the_learned_potential": {"cubic_cell_side_angstrom": 11.008, "positions_angstrom": {"Hf": [[3.087, 4.389, 8.666], [10.854, 4.341, 6.979], [6.664, 0.487, 3.62], [4.073, 10.582, 1.166], [7.351, 0.248, 0.608], [9.63, 1.064, 6.396], [9.443, 8.155, 10.433], [4.791, 7.975, 9.431], [8.196, 4.993, 1.583], [9.747, 1.298, 2.619], [0.381, 4.831, 3.238], [6.663, 7.999, 1.113], [6.067, 4.862, 9.589], [5.319, 5.378, 3.342]], "O": [[8.379, 10.942, 2.447], [5.02, 4.001, 7.692], [1.128, 7.983, 6.961], [0.391, 9.032, 3.796], [7.941, 8.348, 2.825], [6.891, 3.134, 5.753], [5.982, 10.219, 2.05], [2.76, 9.914, 2.783], [5.923, 9.571, 8.757], [6.677, 1.805, 1.889], [9.078, 1.478, 0.461], [2.413, 10.589, 0.084], [5.727, 6.939, 4.489], [2.077, 3.882, 3.485], [7.42, 3.27, 9.132], [2.088, 1.352, 3.592], [10.757, 6.693, 9.911], [2.769, 8.393, 9.272], [6.681, 7.869, 6.679], [5.326, 0.815, 10.989], [4.494, 3.807, 2.218], [9.622, 3.389, 2.837], [4.803, 8.788, 0.312], [10.665, 0.675, 4.44], [6.171, 6.855, 10.389], [4.214, 8.604, 7.174], [3.75, 6.551, 2.658], [9.502, 6.09, 2.979], [1.82, 8.109, 1.298], [3.876, 1.55, 1.875], [4.315, 6.02, 8.987], [1.095, 6.622, 3.714], [7.209, 4.265, 3.329], [9.325, 4.07, 0.076], [5.183, 1.653, 4.256], [3.267, 2.208, 5.708], [2.822, 2.4, 8.376], [9.694, 1.37, 8.422], [7.932, 5.408, 5.513], [10.018, 6.21, 7.083], [7.823, 9.326, 0.034], [0.543, 2.115, 6.676], [3.44, 8.292, 4.709], [0.366, 5.109, 1.296], [10.911, 9.557, 10.232], [1.788, 4.527, 10.137], [9.042, 8.25, 8.26], [8.359, 1.65, 4.349], [0.294, 0.097, 1.969], [4.525, 3.544, 10.271], [9.201, 3.047, 6.457], [8.453, 6.746, 0.509], [10.41, 4.453, 4.969], [6.489, 6.212, 1.96], [4.516, 4.109, 4.777], [9.35, 8.062, 5.28], [1.735, 4.773, 7.274], [5.301, 1.19, 7.294], [10.57, 10.247, 6.79], [7.531, 0.775, 9.607], [6.645, 4.079, 0.481], [10.248, 8.503, 1.443], [7.425, 5.692, 8.337], [2.199, 10.853, 8.248], [10.378, 3.821, 8.935], [7.883, 0.03, 6.78], [5.979, 9.977, 4.811], [2.137, 10.603, 5.76]], "Ta": [[2.181, 1.365, 7.031], [1.327, 10.706, 4.038], [8.965, 2.494, 9.712], [8.054, 6.578, 6.913], [6.61, 0.131, 8.11], [3.49, 2.618, 3.593], [8.513, 3.695, 4.681], [5.22, 2.666, 0.813], [10.302, 8.448, 6.846], [0.918, 9.708, 0.769], [0.028, 4.982, 10.488], [5.242, 8.413, 5.45], [2.454, 7.763, 3.107], [2.466, 9.123, 7.632], [9.663, 7.946, 3.194], [5.181, 2.887, 6.206]]}}, "structure_relaxed_by_dft": {"cubic_cell_side_angstrom": 10.947, "positions_angstrom": {"Hf": [[3.06, 4.392, 8.677], [10.804, 4.33, 6.929], [6.639, 0.459, 3.634], [4.055, 10.516, 1.135], [7.347, 0.212, 0.632], [9.604, 1.06, 6.379], [9.384, 8.097, 10.342], [4.767, 7.951, 9.288], [8.208, 4.947, 1.57], [9.695, 1.295, 2.601], [0.364, 4.821, 3.2], [6.579, 7.924, 1.054], [6.061, 4.822, 9.512], [5.336, 5.359, 3.327]], "O": [[8.358, 10.832, 2.476], [5.02, 4.029, 7.66], [1.112, 7.918, 6.901], [0.378, 8.936, 3.79], [7.791, 8.293, 2.769], [6.839, 3.086, 5.718], [5.929, 10.167, 2.059], [2.747, 9.819, 2.743], [5.926, 9.581, 8.707], [6.674, 1.782, 1.892], [9.078, 1.437, 0.504], [2.383, 10.555, 0.079], [5.769, 6.935, 4.455], [2.034, 3.816, 3.317], [7.344, 3.15, 9.032], [2.119, 1.294, 3.571], [10.712, 6.673, 9.731], [2.737, 8.348, 9.249], [6.425, 7.641, 6.865], [5.338, 0.799, 10.892], [4.514, 3.79, 2.203], [9.553, 3.396, 2.795], [4.771, 8.747, 0.252], [10.62, 0.669, 4.435], [6.179, 6.838, 10.243], [4.132, 8.679, 7.155], [3.816, 6.56, 2.576], [9.409, 6.101, 3.031], [1.777, 8.017, 1.271], [3.874, 1.537, 1.842], [4.293, 6.0, 8.924], [1.195, 6.519, 3.768], [7.171, 4.243, 3.313], [9.28, 3.985, 0.047], [5.157, 1.631, 4.234], [3.226, 2.242, 5.647], [2.842, 2.417, 8.342], [9.738, 1.342, 8.396], [7.862, 5.365, 5.534], [9.973, 6.222, 6.955], [7.77, 9.247, 0.024], [0.557, 2.161, 6.612], [3.45, 8.246, 4.671], [0.172, 5.238, 1.29], [10.857, 9.49, 10.131], [1.769, 4.486, 10.171], [8.933, 8.195, 8.177], [8.327, 1.643, 4.318], [0.303, 0.078, 1.986], [4.5, 3.55, 10.218], [9.14, 3.029, 6.454], [8.454, 6.661, 0.472], [10.351, 4.406, 4.927], [6.479, 6.128, 1.889], [4.474, 4.117, 4.739], [9.178, 8.093, 5.222], [1.731, 4.775, 7.262], [5.183, 1.206, 7.269], [10.528, 10.18, 6.777], [7.585, 0.743, 9.595], [6.658, 4.024, 0.444], [10.152, 8.474, 1.411], [7.6, 5.558, 8.405], [2.094, 10.852, 8.265], [10.301, 3.823, 8.856], [7.822, 0.103, 6.765], [6.018, 9.895, 4.869], [2.141, 10.556, 5.757]], "Ta": [[2.174, 1.377, 7.006], [1.321, 10.623, 4.024], [8.92, 2.443, 9.663], [7.979, 6.528, 6.951], [6.558, 0.224, 8.103], [3.481, 2.604, 3.549], [8.458, 3.672, 4.669], [5.229, 2.646, 0.797], [10.223, 8.371, 6.765], [0.902, 9.636, 0.755], [10.946, 4.982, 10.4], [5.204, 8.354, 5.47], [2.467, 7.698, 3.066], [2.365, 9.122, 7.63], [9.52, 7.953, 3.17], [5.119, 2.89, 6.182]]}}, "run_times": ["melt and quench on the learned potential PET-MAD-S 1.6, 6 runs (98 to 102 atoms): 3,656 to 4,637 s each on 4 vCPUs (Intel Xeon).", "r²SCAN+rVV10 relaxation in VASP, 6 runs (98 to 102 atoms): 381 to 3,052 s each on 16 vCPUs (AMD EPYC, Intel Xeon).", "r²SCAN response to a field in VASP, 4 runs (98 to 102 atoms): 1,253 to 2,484 s each on 16 vCPUs (AMD EPYC, Intel Xeon).", "r²SCAN+rVV10 force constants in VASP, 4 runs (98 to 102 atoms): 542 to 942 s each on 16 vCPUs (AMD EPYC, Intel Xeon).", "r²SCAN+rVV10 elastic constants in VASP, 6 runs (98 to 102 atoms): 823 to 1,348 s each on 16 vCPUs (AMD EPYC, Intel Xeon).", "HSE06 levels in VASP, 4 runs (98 to 102 atoms): 168 to 275 s each on 16 vCPUs (AMD EPYC, Intel Xeon).", "r²SCAN optical spectrum in VASP, 4 runs (98 to 102 atoms): 431 to 708 s each on 16 vCPUs (AMD EPYC, Intel Xeon)."]}